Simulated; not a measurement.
{"formula": "Rh3Zn4", "space_group": "R-3", "property": "plasma frequency and Fermi velocity", "method": {"name": "r²SCAN", "program": "The DFT code and BoltzTraP2 26.3.1", "known_error": "In our tests on 28 metals, its plasma frequencies missed the measured ones by 13% in the median and were mostly too high, most of all in the magnets Fe and FeSn, at 1.7 and 2.6 times the measured."}, "notes": ["BoltzTraP2 interpolated the bands from 1462 irreducible k-points. The sums over the Fermi surface are at 300 K, without spin–orbit coupling. The plasma frequency is Drude's, unscreened. All electrons are taken to have one mean free path λ, which isn't calculated. Correlations that make electrons heavier are left out."], "values": {"plasma_frequency_eV": 4.34, "rms_fermi_velocity_1e5_m_per_s": 4.98, "resistivity_times_mean_free_path_1e-16_ohm_m2": 15.4, "lowest_plasma_frequency_eV": 4.17, "highest_plasma_frequency_eV": 4.43, "resistivity_times_mean_free_path_along_best_axis_1e-16_ohm_m2": 14.7, "resistivity_times_mean_free_path_along_worst_axis_1e-16_ohm_m2": 16.9}, "structure": {"cell": {"a": 11.197, "c": 5.161}, "sites": [["Rh", "18f", 0.0478, 0.2312, 0.1812], ["Zn", "3a", 0, 0, 0], ["Zn", "3b", 0, 0, 0.5], ["Zn", "18f", 0.0502, 0.2472, 0.6759]], "relaxed_in": "r²SCAN", "starting_structure": "a calculated one from the Alexandria database"}, "ground_state": {"method": "r²SCAN", "program": "dft", "energy_above_hull_meV_per_atom": 0, "magnetic_order": "none"}, "notes_on_the_results": {"notes": ["The plasma frequency is 4.43 eV in the ab plane and 4.17 along c, with a root mean square of 4.34. On their own k-mesh, these sums have 0.39 states per eV and atom at the Fermi level.", "The resistivity times λ is 14.7 × 10⁻¹⁶ Ω m² in the ab plane and 16.9 along c, with a harmonic mean of 15.4."]}, "run_times": {"this_property": ["r²SCAN single point with band energies, 8 runs (14 atoms, 288 k-points): from 12 s (bands at 86 k-points) to 43 s (bands at 731 k-points) on 16 vCPUs (AMD EPYC), summing to 3.7 min.", "BoltzTraP2, band interpolation and Boltzmann transport, 4 runs (14 atoms): from 10 s (7 bands, 86 irreducible k-points) to 20 s (7 bands, 1,462 irreducible k-points) on 4 vCPUs (AMD EPYC), summing to 52 s.", "Together these used 63 vCPU-minutes."]}}